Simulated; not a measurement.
{"formula": "BaMgMnTe3", "space_group": "Cmcm", "property": "band gap", "method": {"name": "HSE06, without phonons or spin–orbit coupling, but for the values that name the coupling", "program": "dft", "known_error": "In our tests on eight chalcogenides of divalent manganese, HSE06 missed the measured gap by 0.3 eV on average, and was about 1 eV too narrow in the one oxide."}, "notes": ["Whether the gap is direct is judged in the zone of the magnetic cell, which is twice as large as the crystal's primitive cell and folds its bands.", "That is with the moments along c, and is only an estimate, since a magnet's band edges may be other states in the two methods.", "The remaining notes are on the crystal's structure and ground state.", "r²SCAN+rVV10 can choose the wrong magnetic order, or give one to a crystal that really has none."], "caution": "The crystal's structure or ground state is in some doubt; see the notes after the results.", "values": {"band_gap_eV": 2.03, "gap_type": "indirect", "least_direct_gap_eV": 2.2, "band_gap_with_spin_orbit_eV": 1.85}, "structure": {"cell": {"a": 4.47, "b": 14.937, "c": 11.098}, "sites": [["Ba", "4c", 0, 0.2454, 0.25], ["Mg", "4a", 0, 0, 0], ["Mn", "4c", 0, 0.5301, 0.25], ["Te", "4c", 0, 0.9273, 0.25], ["Te", "8f", 0, 0.3665, 0.5525]], "relaxed_in": "r²SCAN+rVV10", "starting_structure": "a calculated one from the Open Quantum Materials Database"}, "ground_state": {"method": "r²SCAN+rVV10", "program": "dft", "energy_above_hull_meV_per_atom": 23, "band_gap_eV": 1.56, "band_gap_with_spin_orbit_eV": 1.37, "magnetic_order": "antiferromagnetic"}, "notes_on_the_results": {"notes": ["The gap with spin–orbit coupling is HSE06's, less the 0.18 eV that the coupling takes from the gap in r²SCAN+rVV10 on this structure.", "The remaining notes are on the crystal's structure and ground state.", "The ground state's band edges weren't searched for again with spin–orbit coupling, so its gap with that may be too wide."]}, "run_times": {"this_property": ["HSE06 single point with band energies (24 atoms, 12 k-points, bands at 7 k-points, spin-polarised): 94 s on 32 vCPUs (AMD EPYC).", "PBEsol+U single point (24 atoms, 4 k-points, spin-polarised): 15 s on 4 vCPUs (AMD EPYC).", "HSE06 single point (24 atoms, 12 k-points, spin-polarised): 7.6 min on 32 vCPUs (AMD EPYC).", "Together these used 4.9 vCPU-hours."]}}